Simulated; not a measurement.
{"formula": "LaCr3(BO3)4", "space_group": "R32", "property": "band gap", "method": {"name": "HSE06, without phonons or spin–orbit coupling", "program": "dft", "known_error": "In our tests on 44 magnetic insulators of 3d metals, HSE06 missed the measured gap, mostly an edge of absorption, by 0.7 eV on average, and was usually too wide."}, "notes": ["Excitations within a partly filled d shell can absorb light far below this gap.", "Coordinates of k are in the reciprocal axes of the conventional cell.", "The remaining notes are on the crystal's structure and ground state.", "r²SCAN+U can choose the wrong magnetic order, or give one to a crystal that really has none."], "caution": "The crystal's structure or ground state is in some doubt; see the notes after the results.", "values": {"band_gap_eV": 4.7, "gap_type": "direct", "valence_top_at": "Γ", "conduction_bottom_at": "Γ", "least_direct_gap_eV": 4.7, "sizes_of_the_largest_moments_within_atomic_spheres_μB": {"Cr": 2.45}}, "structure": {"cell": {"a": 9.561, "c": 7.587}, "sites": [["La", "3a", 0, 0, 0], ["Cr", "9d", 0.5567, 0, 0], ["B", "3b", 0, 0, 0.5], ["B", "9e", 0.4405, 0, 0.5], ["O", "9e", 0.586, 0, 0.5], ["O", "9e", 0.8552, 0, 0.5], ["O", "18f", 0.0308, 0.2197, 0.1887]], "relaxed_in": "r²SCAN+U (U = 1 eV on Cr)", "starting_structure": "a calculated one from the Alexandria database"}, "ground_state": {"method": "r²SCAN+U", "program": "dft", "energy_above_hull_meV_per_atom": 8, "band_gap_eV": 3.11, "magnetic_order": "ferromagnetic", "kind_of_order_is_decided_in_this_method": false}, "notes_on_the_results": {"notes": ["Both edges belong to the majority spin.", "The valence bands are as high at a point near k = (0, 0, 0.86), to within 0.01 eV.", "The remaining notes are on the crystal's structure and ground state.", "The magnetic order is undecided, since the lowest states are too close to rank with confidence.", "The gap depends on the order: in r²SCAN+U and on the same k-points, another state, with a net moment of 3.0 μB per formula unit, has a gap that is 0.26 eV wider."]}, "run_times": {"this_property": ["HSE06 single point with band energies (20 atoms, 3×3×3 k-mesh, bands at 6 k-points, spin-polarised): 33 s on 16 vCPUs (AMD EPYC)."]}}